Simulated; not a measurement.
{"formula": "Y6RhAs2", "space_group": "P-62m", "property": "relaxed structure and formation energy", "method": {"name": "r²SCAN+rVV10", "program": "dft", "known_error": "On compounds with a large volume per atom in our tests, it missed measured formation enthalpies by 0.06 eV per atom and volumes by 1.7% on average. Its competing phases and elements may have used any of our builds. Put on one zero, their energies agreed within 0.13 meV per atom in nine of ten, but about one magnetic run in fifty ended in another state."}, "notes": ["A learned potential took the relaxation's first steps, and DFT finished it. No distortion of lower symmetry was looked for, except any that an order of spins or orbitals brings, so the crystal may be unstable against one.", "The hull is built from a list of measured and predicted phases of these elements, in the same method. Most of those were relaxed by a learned potential and then loosely by DFT, which in a few left the potential's cell as it was.", "In our tests the cohesive energies of 22 transition metals missed by 0.4 eV per atom on average, and a compound carries its elements' errors in proportion.", "The states at the Fermi level are averaged over about 0.1 eV.", "A label such as Y1 counts that element's sites, in the structure's order.", "Our list of phases has no other structure of this formula, so none was compared.", "r²SCAN+rVV10 can give a metal moments that are too large, or that the real one lacks, and can choose the wrong order."], "structure": {"cell": {"a": 7.964, "c": 4.063}, "sites": [["Y", "3f", 0.4096, 0, 0], ["Y", "3g", 0.7509, 0, 0.5], ["Rh", "1a", 0, 0, 0], ["As", "2d", "1/3", "2/3", 0.5]], "relaxed_in": "r²SCAN+rVV10", "before_relaxation": {"source": "a calculated one from the Alexandria database", "space_group": "P-62m", "cell": {"a": 8.001, "c": 4.071}, "sites": [["Y", "3f", 0.4081, 0, 0], ["Y", "3g", 0.7502, 0, 0.5], ["Rh", "1a", 0, 0, 0], ["As", "2d", "1/3", "2/3", 0.5]]}}, "values": {"formation_energy_eV_per_atom": -0.951, "energy_above_hull_meV_per_atom": 86, "cohesive_energy_eV_per_atom": 5.17, "band_gap_eV": 0.0, "states_at_fermi_level_per_eV_per_atom": 0.4, "unenhanced_sommerfeld_coefficient_mJ_per_K2_per_mol_of_atoms": 0.94, "density_g_per_cm3": 5.85, "volume_Å3_per_atom": 24.79, "magnetic_order": "ferromagnetic", "kind_of_order_is_decided_in_this_method": true, "net_moment_μB_per_formula_unit": 3.67, "dimensions_of_bonding": 3, "is_polar": false, "nearest_neighbours_Å": {"Y–Rh": 2.84, "Y–As": 3.05}, "neighbours": {"Y1": "4 As at 3.15 Å, 1 Rh at 3.26 Å and 6 Y (2 at 3.39 and 4 at 3.50 Å)", "Y2": "2 Rh at 2.84 Å, 2 As at 3.05 Å and 8 Y (2 at 3.39, 2 at 3.44 and 4 at 3.50 Å)", "Rh": "9 Y (6 at 2.84 and 3 at 3.26 Å) [tricapped trigonal prism]", "As": "9 Y (3 at 3.05 and 6 at 3.15 Å)"}, "lowest_mixture_of_other_formulas": [{"formula": "YAs", "space_group": "Fm-3m", "share_of_atoms": 0.444, "formation_energy_eV_per_atom": -1.831, "structure_is_from": "the Materials Project"}, {"formula": "Y3Rh", "space_group": "Pnma", "share_of_atoms": 0.444, "formation_energy_eV_per_atom": -0.502, "structure_is_from": "the Materials Project"}, {"formula": "Y", "share_of_atoms": 0.111}], "energy_above_that_mixture_meV_per_atom": 86}, "notes_on_the_results": {"notes": ["Through its 4 As, Y1 shares edges with 8 Y, and corners with 16 Y (Y–As–Y 69 to 140°). Through its 2 As, Y2 shares edges with 2 Y, and corners with 12 Y (Y–As–Y 69 to 140°). That count leaves out Rh.", "The formation energy is relative to hcp Y (ferromagnetic in r²SCAN+rVV10, unlike the real metal; the moments lower that metal by about 40 meV per Y atom), fcc Rh and grey As."]}, "run_times": {"relaxation_and_ground_state": ["The learned potential PET-MAD, first guess at the structure, which DFT may not use (9 atoms): 9 s on 4 vCPUs (AMD EPYC).", "r²SCAN+rVV10 single point, 4 runs (9 atoms): from 12 s (250 k-points, light settings) to 32 s (250 k-points, spin-polarised, light settings) on 4 vCPUs (AMD EPYC), summing to 87 s.", "r²SCAN+rVV10 single point, 9 runs (spin-polarised): from 13 s (9 atoms, 250 k-points, light settings) to 83 s (18 atoms, 288 k-points) on 16 vCPUs, summing to 4.5 min.", "r²SCAN+rVV10 relaxation, 2 runs (spin-polarised): 20 s (9 atoms, 225 k-points, 6 steps) and 51 s (18 atoms, 84 k-points, 5 steps) on 16 vCPUs (AMD EPYC).", "r²SCAN+rVV10 single point with band energies (9 atoms, 576 k-points, bands at 120 k-points, spin-polarised): 30 s on 16 vCPUs (AMD EPYC).", "Together these used 1.8 vCPU-hours."]}}